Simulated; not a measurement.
{"formula": "Na2Ga2GeS6", "space_group": "Fdd2", "property": "relaxed structure and ground state", "method": {"name": "LDA", "program": "dft", "in_general": "The crystal is relaxed with density functional theory in a plane-wave PAW code, using LDA, the local density approximation, with spin. DFT starts from a learned potential's guess (PET-MAD or PET-OMat) where that lies near the starting structure, and from the starting structure too where the guess goes far. A few collinear magnetic orders are tried wherever a moment survives, and the relaxation keeps the starting symmetry unless such an order lowers it. All this is at 0 K, for perfectly ordered crystals, without zero-point energy, spin–orbit coupling, a Hubbard U or long-range dispersion forces.", "caveats": ["Its PAW files were made for PBE, and in tests two programs' LDA formation energies typically differed by 0.01 eV per atom, and by 0.02 in oxides."]}, "structure": {"cell": {"a": 12.454, "b": 22.133, "c": 7.079}, "sites": [["Na", "16b", 0.082, 0.2029, 0], ["Ga", "16b", 0.111, 0.1163, 0.5388], ["Ge", "8a", 0, 0, 0.2465], ["S", "16b", 0.0457, 0.422, 0.5711], ["S", "16b", 0.0614, 0.3592, 0.0762], ["S", "16b", 0.1093, 0.2712, 0.6753]], "relaxed_in": "LDA", "starting_structure": "a measured one from the Crystallography Open Database", "before_relaxation": {"space_group": "Fdd2", "cell": {"a": 12.405, "b": 22.73, "c": 7.274}, "sites": [["Na", "16b", 0.0814, 0.2052, 0], ["Ga", "16b", 0.1151, 0.1153, 0.5307], ["Ge", "8a", 0, 0, 0.259], ["S", "16b", 0.0478, 0.4241, 0.5792], ["S", "16b", 0.0608, 0.3635, 0.0667], ["S", "16b", 0.1069, 0.2725, 0.6837]]}}, "values": {"volume_Å3_per_atom": 22.17, "density_g_per_cm3": 3.07, "formation_energy_eV_per_atom": -0.832, "band_gap_eV": 2.62, "least_direct_gap_eV": 2.62, "magnetic_order": "none"}, "measured": ["Measured at an unlisted temperature: a = 12.405 Å, b = 22.730 Å and c = 7.274 Å (Yohannan and Vidyasagar, Journal of Solid State Chemistry, 2016; COD 1561497). The relaxed volume is 4.9% smaller. In the measured cell, the relaxed fractional coordinates put every atom within 0.13 Å of its measured place."], "notes_on_the_results": {"notes": ["Relaxed Na₂Ga₂GeS₆: space group Fdd2, 22 atoms in the primitive cell, 22.17 Å³ per atom, 3.07 g/cm³", "Neighbours: Na has 6 S (4 at 2.75 to 2.82 and 2 at 3.23 to 3.51 Å) [1 more S at 3.75 Å]. Ga has 4 S at 2.23 to 2.29 Å [GaS₄ tetrahedron, angles 100 to 116°]. Ge has 4 S (2 at 2.20 and 2 at 2.21 Å) [GeS₄ tetrahedron]. S1 has 1 Ge at 2.20 Å, 1 Ga at 2.29 Å (Ge–S–Ga 100°) and 2 Na at 2.82 and 3.23 Å. S2 has 2 Ga at 2.23 and 2.26 Å (107° apart) and 2 Na at 2.75 and 3.51 Å. S3 has 1 Ge at 2.21 Å, 1 Ga at 2.28 Å (Ge–S–Ga 106°) and 2 Na at 2.75 and 2.77 Å. The shortest Ga–Ge distance is 3.44 Å, Ga–Ga 3.60 Å and Na–Ga 3.76 Å.", "Formation energy: −0.832 eV per atom, from bcc Na (space group Im-3m), α-Ga (space group Cmce), Ge (space group Fd-3m) and orthorhombic S₈ (space group Fddd).", "Magnetism: no moments survive from a start with parallel spins.", "Band gap (LDA): 2.62 eV, direct, at Γ."]}, "run_times": {"this_calculation": ["LDA single point, 2 runs (22 atoms): 16 s (81 k-points) and 17 s (20 k-points, spin-polarised) on 4 vCPUs (AMD EPYC).", "LDA relaxation (22 atoms, 20 k-points, 7 steps): 24 s on 4 vCPUs (AMD EPYC).", "LDA single point with band energies, 2 runs (22 atoms, 20 k-points): 9 s (bands at 4 k-points) and 20 s (bands at 32 k-points) on 4 vCPUs (AMD EPYC).", "Together these used 5.7 vCPU-minutes."]}}